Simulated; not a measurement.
{"formula": "LaNiAl2", "space_group": "Cmcm", "property": "plasma frequency and Fermi velocity", "method": {"name": "r²SCAN", "program": "The DFT code and BoltzTraP2 26.3.1", "known_error": "In our tests on 28 metals, its plasma frequencies missed the measured ones by 13% in the median and were mostly too high, most of all in the magnets Fe and FeSn, at 1.7 and 2.6 times the measured."}, "notes": ["BoltzTraP2 interpolated the bands from 561 irreducible k-points. The sums over the Fermi surface are at 300 K, without spin–orbit coupling. The plasma frequency is Drude's, unscreened. All electrons are taken to have one mean free path λ, which isn't calculated. Correlations that make electrons heavier are left out."], "structure": {"cell": {"a": 4.084, "b": 11.23, "c": 6.923}, "sites": [["La", "4c", 0, 0.0504, 0.25], ["Ni", "4c", 0, 0.7814, 0.25], ["Al", "8f", 0, 0.3233, 0.0587]], "relaxed_in": "r²SCAN", "starting_structure": "a calculated one from the Alexandria database"}, "values": {"plasma_frequency_eV": 3.68, "rms_fermi_velocity_1e5_m_per_s": 4.47, "resistivity_times_mean_free_path_1e-16_ohm_m2": 17.5, "lowest_plasma_frequency_eV": 3.32, "highest_plasma_frequency_eV": 4.16, "resistivity_times_mean_free_path_along_best_axis_1e-16_ohm_m2": 13.9, "resistivity_times_mean_free_path_along_worst_axis_1e-16_ohm_m2": 22.3}, "ground_state": {"method": "r²SCAN", "program": "dft", "energy_above_hull_meV_per_atom": 0, "magnetic_order": "none"}, "notes_on_the_results": {"notes": ["The plasma frequency is 4.16 eV along a, 3.52 along b and 3.32 along c, with a root mean square of 3.68. On their own k-mesh, these sums have 0.51 states per eV and atom at the Fermi level.", "The resistivity times λ is 13.9 × 10⁻¹⁶ Ω m² along a, 18.3 along b and 22.3 along c, with a harmonic mean of 17.5."]}, "run_times": {"this_property": ["r²SCAN single point with band energies (8 atoms, 300 k-points, bands at 102 k-points): 22 s on 4 vCPUs (AMD EPYC).", "r²SCAN single point with band energies, 4 runs (8 atoms, 300 k-points): from 10 s (bands at 320 k-points) to 14 s (bands at 561 k-points) on 16 vCPUs (AMD EPYC), summing to 49 s.", "BoltzTraP2, band interpolation and Boltzmann transport, 3 runs (8 atoms): from 3 s (5 bands, 102 irreducible k-points) to 4 s (6 bands, 561 irreducible k-points) on 4 vCPUs (Intel Xeon), summing to 11 s.", "Together these used 15 vCPU-minutes."]}}